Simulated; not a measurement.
{"formula": "Cu2CdGeTe2S2", "space_group": "C2", "property": "point defect", "of": {"defect": "S vacancy"}, "method": {"name": "DD-RSH-CAM supercell at one k-point, with the atoms held where r²SCAN left them after a search in PBEsol, and corrected for its size", "program": "VASP 6.6.1, with our DFT code for the band gap and the permittivities, and pydefect 0.10.1 for the correction", "known_error": "Seven anion vacancies' levels were 0.2 eV from measured ones on average."}, "notes": ["Those differ slightly, which adds to the error of any difference between the runs, and can by itself fail a check.", "The remaining notes are on the crystal's structure and ground state.", "r²SCAN puts Cu's and Ag's filled d levels too high, so such a compound's gap is typically 0.6 to 1.1 eV too narrow, and can close."], "caution": "Some of these results are doubtful; see the notes after them.", "values": {"host_band_gap_eV": 1.35, "stable_charges": [0], "further_charges_may_be_stable": true, "transition_levels": []}, "structure": {"cell": {"a": 12.505, "b": 5.831, "c": 5.839, "beta": 116.08}, "sites": [["Cu", "4c", 0.2502, 0, 0.3031], ["Cd", "2a", 0, 0.479, 0], ["Ge", "2b", 0, 0.0397, 0.5], ["Te", "4c", 0.142, 0.7794, 0.8721], ["S", "4c", 0.1306, 0.2427, 0.3984]], "relaxed_in": "r²SCAN", "starting_structure": "a calculated one from the Open Quantum Materials Database"}, "ground_state": {"method": "r²SCAN", "program": "our DFT code", "energy_above_hull_meV_per_atom": 41, "magnetic_order": "none"}, "notes_on_the_results": {"notes": ["Charges from +2 to 0 were calculated, in a supercell of 48 atoms whose images lie 10.8 Å apart. There, at one mean-value k-point, away from Γ, VASP relaxed six defect structures with PBEsol, and then, with r²SCAN, the best at each charge that the defect held. A relaxation stops, often at its first step in the second functional, once it is predicted to gain under 4 meV more in the first or 8 meV in the second, and that gain is counted. One that runs out of steps may have up to 50 meV left. The size correction (after Kumagai and Oba) uses a static permittivity of 12.1 to 13.6 by axis, from our DFT code's perturbation theory with r²SCAN. That functional gives this crystal a direct gap of only 0.41 eV, so the permittivity is a rough one, from a coarse k-mesh that avoids the points of high symmetry.", "VASP then ran DD-RSH-CAM on one of the defect's structures and on the perfect cell, with the atoms held. Those are the states that were stable in r²SCAN or might become so, and the hybrid hasn't tested any other charge. The valence-band top is the perfect cell's highest level, moved by r²SCAN's step from its k-point to the true top, and the gap of 1.3 eV is DD-RSH-CAM's by our DFT code. These values leave out spin–orbit coupling, which narrows the ground state's gap by 0.05 eV. DD-RSH-CAM's share of exact exchange falls from 100% at short range to 9% at long range, which is the inverse of the crystal's electronic permittivity, and is half way between at 0.4 Å. In our tests DD-RSH-CAM gives Cu₂O its measured gap, but makes those of CuCl, CuBr and CuI 0.5 to 0.8 eV too wide.", "The defect is neutral at every Fermi level, with no level found in the gap. No positive state was found to be stable in the gap. No negative state was found to be stable in the gap.", "Counting from the valence-band top, the study from r²SCAN's energies, in HSE06's gap of 1.0 eV, has no level in the gap.", "At a charge of 0, its 2 nearest Cu (at first 2.29 Å away) move about 0.8 Å outwards, its nearest Ge (at first 2.30 Å away) moves about 0.35 Å inwards, and its nearest Cd (at first 2.58 Å away) moves about 0.4 Å inwards.", "No run was made at a negative charge, since the search stops where PBEsol shows no level of the defect's own for more electrons, so such a state isn't ruled out."]}, "run_times": {"this_property": ["Our DFT code, r²SCAN DFPT permittivity and Born charges with their ground state (8 atoms, 200 k-points, further k-points of its own for the field's response): 2.2 min on 16 vCPUs (AMD EPYC).", "Our DFT code, RPA@r²SCAN dielectric matrix at one q-point with its ground state (8 atoms, 4 k-points, 798 empty bands, 150 eV screening cutoff): 16 s on 16 vCPUs (AMD EPYC).", "Our DFT code, DD-RSH-CAM single point (8 atoms, 75 k-points): 98 s on 16 vCPUs (AMD EPYC).", "Our DFT code, DD-RSH-CAM's screened stand-in single point with band energies (8 atoms, 75 k-points, bands at 1 k-point): 2.1 min on 16 vCPUs (AMD EPYC).", "Our DFT code, r²SCAN single point (8 atoms, 48 k-points): 9 s on 4 vCPUs (AMD EPYC).", "Our DFT code, HSE06 single point with band energies (8 atoms, 75 k-points, bands at 1 k-point): 76 s on 16 vCPUs (AMD EPYC).", "Our DFT code, r²SCAN single point with band energies (8 atoms, 5×5×5 k-mesh, bands at 4 k-points): 16 s on 4 vCPUs (AMD EPYC).", "Our DFT code, r²SCAN DFPT permittivity and Born charges with their ground state (8 atoms, 48 k-points): 2.9 min on 16 vCPUs (AMD EPYC).", "Our DFT code, r²SCAN DFPT Γ-point phonons with their ground state (8 atoms, 48 k-points): 14 min on 16 vCPUs (AMD EPYC).", "pydefect, finite-size charge corrections, 3 runs: 2 to 3 s each on 4 vCPUs (AMD EPYC), summing to 8 s.", "Its runs, timed or not, include those on the perfect crystal, and the semilocal search for the defect's structures."]}}